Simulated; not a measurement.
{"material": "amorphous Al₀.₈Sc₀.₂O₁.₅ on GaAs", "family": "amorphous insulators on silicon, germanium and other cubic channels", "design": {"channel": "GaAs", "host": "Al", "guest": "Sc", "share": 0.2, "nitrogen": 0}, "what": "one cell of amorphous Al₀.₈Sc₀.₂O₁.₅", "formula": "Al40Sc10O75", "method": "Quenched from the melt with the learned potential PET-MAD, which also gave the vibrations, and relaxed with its cell in r²SCAN (our DFT code). The gap with vibrations is from one snapshot, so its difference from the gap at rest is noisy. A gap is at Γ. It passes over one filled level for every 20 anions, and up to as many empty ones that are spread over fewer than ten atoms. The number of empty levels that are passed over is 2 in r²SCAN, 0 in HSE06, and in dielectric-dependent PBE0 0 at rest and 0 in the snapshot. So those four gaps may not all end on the same level. With no empty level passed over in each, and the same filled ones, the gaps would be 4.55, 5.71, 7.22 and 7.04 eV. Our DFT code is version 0.2.0, and VASP is version 6.6.1, in our patched build r10. PET-MAD gives forces in two ways, as the gradient of its energy and by a quicker direct prediction, which needn't agree with it. This cell was quenched with the gradient, and the glasses in the method's own check against measurements with the direct forces. The optical permittivity is from r²SCAN in VASP.", "check_against_measurements": {"summary": "This method failed its check, against internal photoemission from one group on 12 channels and photoemission from seven groups on silicon. Between channels, a change in the insulator's conduction edge over the channel's valence edge was 0.68 eV off (root mean square), where 0.5 was allowed and predicting no change gives 0.70. A change of insulator was 0.69 eV off for electrons, against 0.64, and 0.87 for holes, against 0.92. Without silica, both were about twice as far off as predicting no change. Against internal photoemission, the conduction edges of insulators other than silica lay 0.5 eV too low on silicon, on average, and 0.5 eV too high on germanium. Barriers for holes were 0.7 eV too high on average, and Al₂O₃'s and HfO₂'s on silicon 0.9 to 2.3 eV too high. Nine of the alloy channels weren't compared, SiGe among them. The channel's gap, which the barrier for electrons subtracts, is unchecked, as are the density, the permittivity and the bonds.", "properties": {}}, "caveats": ["By our own rule, a cell is partly crystallised if its cations' strongest Bragg peak is over half a perfect crystal's. Glassy ones have 0.15 to 0.4 of it, and some lie between.", "The hybrid's gaps of these glasses can miss those of real films by about 2 eV either way. Silica's is 9.9 eV against a measured 8.9 (Afanas'ev and Stesmans, 2000)."], "quench_ps": 13.8, "partly_crystallised": false, "density_g_cm3": 3.2, "optical_permittivity_zz": 3.06, "gap_ev": {"r2scan": 4.898, "hse06": 5.707, "dielectric_dependent_pbe0": 7.224, "dielectric_dependent_pbe0_with_vibrations": 7.038}, "cations": {"Al": {"anions_around": 4.45, "median_bond_angstrom": 1.806}, "Sc": {"anions_around": 6.3, "median_bond_angstrom": 2.123}}, "largest_force_left_ev_angstrom": 0.046, "structure_from_learned_potential": {"lattice_angstrom": [[11.218, 0.0, 0.0], [0.0, 11.218, 0.0], [0.0, 0.0, 11.218]], "sites_fractional": [["Al", 0.7478, 0.7912, 0.6915], ["O", 0.9242, 0.9133, 0.3784], ["O", 0.9496, 0.6219, 0.8308], ["O", 0.6341, 0.9572, 0.2143], ["Al", 0.8953, 0.2167, 0.1019], ["Al", 0.2968, 0.5505, 0.5509], ["O", 0.6546, 0.595, 0.4823], ["Sc", 0.741, 0.2124, 0.5406], ["Al", 0.5124, 0.3612, 0.537], ["Al", 0.0391, 0.112, 0.5675], ["Al", 0.4647, 0.9647, 0.2493], ["O", 0.0085, 0.4206, 0.7308], ["O", 0.0032, 0.4311, 0.0174], ["O", 0.8884, 0.0963, 0.5546], ["O", 0.2868, 0.4186, 0.0808], ["Al", 0.3536, 0.807, 0.4102], ["Al", 0.2668, 0.7951, 0.1298], ["O", 0.7606, 0.5533, 0.0458], ["Al", 0.7164, 0.0779, 0.2759], ["Al", 0.4814, 0.5084, 0.7634], ["O", 0.2904, 0.0941, 0.5174], ["Al", 0.9868, 0.7944, 0.0707], ["O", 0.6324, 0.1959, 0.2187], ["O", 0.8617, 0.1196, 0.2292], ["O", 0.197, 0.5796, 0.9181], ["O", 0.8855, 0.3082, 0.3862], ["O", 0.7786, 0.417, 0.8584], ["Sc", 0.5234, 0.7429, 0.9395], ["O", 0.9993, 0.1307, 0.0065], ["O", 0.6069, 0.7286, 0.1017], ["Sc", 0.8927, 0.7131, 0.3976], ["O", 0.5731, 0.5981, 0.8528], ["O", 0.2612, 0.6635, 0.4299], ["Al", 0.3147, 0.3028, 0.8148], ["O", 0.4211, 0.8167, 0.8083], ["O", 0.5828, 0.5158, 0.2613], ["O", 0.1674, 0.2827, 0.8779], ["O", 0.1351, 0.7835, 0.7311], ["O", 0.6017, 0.4009, 0.07], ["Al", 0.0526, 0.1681, 0.8511], ["Al", 0.603, 0.5662, 0.1123], ["O", 0.4689, 0.9513, 0.4114], ["O", 0.219, 0.1397, 0.0659], ["Sc", 0.1437, 0.3176, 0.0599], ["Al", 0.1534, 0.6232, 0.3143], ["Al", 0.2947, 0.5773, 0.0505], ["Sc", 0.2544, 0.0621, 0.6949], ["Al", 0.828, 0.9677, 0.4865], ["Al", 0.0623, 0.8943, 0.3145], ["Al", 0.6405, 0.7566, 0.4687], ["O", 0.4183, 0.474, 0.4696], ["O", 0.8696, 0.889, 0.7447], ["O", 0.1279, 0.8763, 0.1039], ["O", 0.321, 0.8314, 0.5774], ["O", 0.71, 0.7798, 0.8596], ["O", 0.2326, 0.6472, 0.1786], ["Al", 0.5261, 0.5687, 0.3949], ["O", 0.4531, 0.0128, 0.0952], ["O", 0.4905, 0.7214, 0.4094], ["Al", 0.8745, 0.3495, 0.7564], ["Al", 0.8185, 0.8846, 0.9153], ["O", 0.1482, 0.5116, 0.5869], ["O", 0.8269, 0.3652, 0.1452], ["O", 0.0922, 0.9704, 0.6151], ["O", 0.9008, 0.2005, 0.8023], ["Al", 0.0428, 0.5612, 0.9377], ["Al", 0.7365, 0.5076, 0.5831], ["O", 0.0297, 0.735, 0.5294], ["Al", 0.1404, 0.37, 0.6637], ["Al", 0.5283, 0.1408, 0.7302], ["O", 0.7256, 0.7638, 0.3284], ["O", 0.7334, 0.011, 0.9346], ["O", 0.4531, 0.5607, 0.052], ["O", 0.7695, 0.221, 0.9971], ["Sc", 0.9933, 0.6007, 0.6487], ["O", 0.6895, 0.1302, 0.6929], ["Sc", 0.7666, 0.6009, 0.8619], ["O", 0.7099, 0.0587, 0.4292], ["Al", 0.4443, 0.3937, 0.0309], ["Al", 0.3566, 0.1325, 0.1274], ["O", 0.5061, 0.2066, 0.5697], ["Sc", 0.2742, 0.71, 0.813], ["Sc", 0.5926, 0.1286, 0.0413], ["O", 0.4213, 0.4032, 0.8709], ["O", 0.0893, 0.4872, 0.3404], ["Al", 0.0293, 0.8991, 0.7783], ["O", 0.1205, 0.027, 0.8262], ["Al", 0.1035, 0.0421, 0.0921], ["Al", 0.4446, 0.0693, 0.5114], ["O", 0.0962, 0.0368, 0.251], ["Al", 0.9427, 0.4566, 0.3807], ["O", 0.8362, 0.8394, 0.0957], ["Al", 0.2159, 0.0695, 0.3754], ["O", 0.365, 0.5989, 0.6921], ["O", 0.8893, 0.5414, 0.506], ["O", 0.3576, 0.8448, 0.2459], ["O", 0.8698, 0.5537, 0.2773], ["Al", 0.1526, 0.83, 0.5638], ["O", 0.9938, 0.6411, 0.0682], ["O", 0.5947, 0.7948, 0.6236], ["Al", 0.9008, 0.5173, 0.1268], ["O", 0.4651, 0.0059, 0.6577], ["O", 0.3435, 0.0963, 0.2807], ["O", 0.0884, 0.1598, 0.4268], ["O", 0.6373, 0.3457, 0.4403], ["Al", 0.9783, 0.1963, 0.3175], ["O", 0.0321, 0.2639, 0.1882], ["O", 0.5737, 0.4438, 0.6553], ["O", 0.5866, 0.18, 0.8725], ["Al", 0.7067, 0.8176, 0.1841], ["O", 0.7791, 0.6292, 0.6823], ["O", 0.9785, 0.8625, 0.929], ["Al", 0.456, 0.8489, 0.6622], ["O", 0.0431, 0.741, 0.2852], ["O", 0.3709, 0.1622, 0.7824], ["O", 0.1098, 0.2064, 0.6701], ["O", 0.3309, 0.7439, 0.997], ["Al", 0.7416, 0.3797, 0.0057], ["O", 0.7823, 0.8237, 0.5337], ["Sc", 0.6842, 0.3594, 0.2684], ["Al", 0.7474, 0.1414, 0.8468], ["O", 0.1913, 0.9018, 0.4088], ["O", 0.7941, 0.3627, 0.6248], ["O", 0.2964, 0.3657, 0.673], ["O", 0.4428, 0.2407, 0.0641]]}, "structure_after_r2scan": {"lattice_angstrom": [[10.95, -0.048, 0.157], [-0.048, 11.291, 0.116], [0.157, 0.116, 11.457]], "sites_fractional": [["Al", 0.747, 0.7883, 0.6897], ["O", 0.9247, 0.9144, 0.3817], ["O", 0.9522, 0.6167, 0.8301], ["O", 0.6324, 0.9555, 0.217], ["Al", 0.8903, 0.2129, 0.1097], ["Al", 0.3012, 0.5651, 0.5486], ["O", 0.6597, 0.5976, 0.4823], ["Sc", 0.7383, 0.2169, 0.54], ["Al", 0.506, 0.3631, 0.5413], ["Al", 0.0394, 0.1158, 0.5605], ["Al", 0.4616, 0.9677, 0.2473], ["O", 0.012, 0.4184, 0.7276], ["O", 0.0025, 0.4332, 0.0221], ["O", 0.8857, 0.0985, 0.5481], ["O", 0.287, 0.4201, 0.0819], ["Al", 0.3551, 0.8106, 0.4104], ["Al", 0.267, 0.7949, 0.1302], ["O", 0.761, 0.5508, 0.0445], ["Al", 0.7076, 0.0758, 0.2823], ["Al", 0.4771, 0.5086, 0.7603], ["O", 0.2966, 0.0973, 0.5107], ["Al", 0.9851, 0.7974, 0.0594], ["O", 0.6223, 0.191, 0.2231], ["O", 0.8577, 0.1208, 0.2396], ["O", 0.2002, 0.5797, 0.9215], ["O", 0.886, 0.3089, 0.3929], ["O", 0.7782, 0.413, 0.8621], ["Sc", 0.5231, 0.7366, 0.939], ["O", 0.9925, 0.121, 0.016], ["O", 0.6066, 0.728, 0.1032], ["Sc", 0.8938, 0.7127, 0.4023], ["O", 0.5708, 0.5967, 0.8458], ["O", 0.2648, 0.6666, 0.4262], ["Al", 0.315, 0.2998, 0.8168], ["O", 0.4232, 0.8157, 0.8091], ["O", 0.5801, 0.5187, 0.2621], ["O", 0.1627, 0.2778, 0.8797], ["O", 0.1377, 0.7911, 0.7321], ["O", 0.5995, 0.3998, 0.0779], ["Al", 0.0464, 0.1629, 0.8676], ["Al", 0.6023, 0.5671, 0.115], ["O", 0.4649, 0.9522, 0.4078], ["O", 0.2172, 0.1398, 0.0637], ["Sc", 0.1438, 0.3182, 0.0594], ["Al", 0.1595, 0.621, 0.317], ["Al", 0.2952, 0.5794, 0.0515], ["Sc", 0.2495, 0.0776, 0.6863], ["Al", 0.8248, 0.9693, 0.4864], ["Al", 0.0673, 0.8908, 0.3243], ["Al", 0.6416, 0.7578, 0.4703], ["O", 0.4189, 0.4796, 0.4732], ["O", 0.8649, 0.8915, 0.7405], ["O", 0.1269, 0.875, 0.0935], ["O", 0.3238, 0.826, 0.5766], ["O", 0.7084, 0.7753, 0.8588], ["O", 0.2351, 0.6456, 0.1794], ["Al", 0.5311, 0.572, 0.3957], ["O", 0.4535, 0.0126, 0.0935], ["O", 0.4937, 0.7234, 0.4104], ["Al", 0.8742, 0.3484, 0.7563], ["Al", 0.8147, 0.8831, 0.9088], ["O", 0.1538, 0.5136, 0.584], ["O", 0.8232, 0.3627, 0.1499], ["O", 0.0913, 0.9755, 0.6143], ["O", 0.9012, 0.2005, 0.8064], ["Al", 0.0422, 0.563, 0.9403], ["Al", 0.7334, 0.5072, 0.5856], ["O", 0.0305, 0.7374, 0.5374], ["Al", 0.1464, 0.3718, 0.6555], ["Al", 0.529, 0.1377, 0.7299], ["O", 0.7291, 0.7668, 0.3291], ["O", 0.7321, 0.0098, 0.9314], ["O", 0.4571, 0.5616, 0.0444], ["O", 0.7679, 0.2195, 0.0038], ["Sc", 0.9937, 0.5975, 0.6482], ["O", 0.6929, 0.1279, 0.6927], ["Sc", 0.7652, 0.5961, 0.8601], ["O", 0.6998, 0.0575, 0.4341], ["Al", 0.4447, 0.394, 0.0265], ["Al", 0.3565, 0.1322, 0.1234], ["O", 0.5117, 0.2068, 0.572], ["Sc", 0.2732, 0.7123, 0.8146], ["Sc", 0.5944, 0.1276, 0.0376], ["O", 0.4201, 0.4025, 0.8707], ["O", 0.0942, 0.4846, 0.3434], ["Al", 0.0278, 0.9044, 0.7717], ["O", 0.1146, 0.0334, 0.8188], ["Al", 0.1037, 0.0382, 0.0989], ["Al", 0.4541, 0.0681, 0.5095], ["O", 0.1091, 0.0241, 0.251], ["Al", 0.9426, 0.4574, 0.3825], ["O", 0.8347, 0.8418, 0.0927], ["Al", 0.2217, 0.0678, 0.3736], ["O", 0.363, 0.6024, 0.6919], ["O", 0.8915, 0.5406, 0.5063], ["O", 0.3543, 0.8454, 0.2458], ["O", 0.8711, 0.5514, 0.2782], ["Al", 0.1541, 0.8346, 0.5687], ["O", 0.9931, 0.6444, 0.0667], ["O", 0.5931, 0.791, 0.6239], ["Al", 0.8996, 0.5181, 0.1303], ["O", 0.4661, 0.0053, 0.6546], ["O", 0.3481, 0.098, 0.2745], ["O", 0.0896, 0.1552, 0.4179], ["O", 0.6336, 0.3497, 0.4398], ["Al", 0.9751, 0.2009, 0.3208], ["O", 0.0315, 0.2593, 0.1877], ["O", 0.573, 0.4463, 0.6527], ["O", 0.5869, 0.1783, 0.8698], ["Al", 0.7051, 0.8169, 0.1857], ["O", 0.7811, 0.6268, 0.6827], ["O", 0.9761, 0.8595, 0.9187], ["Al", 0.454, 0.8491, 0.6637], ["O", 0.0506, 0.7398, 0.2961], ["O", 0.3704, 0.1604, 0.7824], ["O", 0.1165, 0.2135, 0.6495], ["O", 0.3316, 0.744, 0.9987], ["Al", 0.7437, 0.3784, 0.0103], ["O", 0.7839, 0.8225, 0.5336], ["Sc", 0.6707, 0.3559, 0.2663], ["Al", 0.7469, 0.1386, 0.8427], ["O", 0.1958, 0.9033, 0.4164], ["O", 0.7923, 0.3621, 0.6284], ["O", 0.3046, 0.3636, 0.6767], ["O", 0.4429, 0.2401, 0.0553]]}, "run_times": ["r²SCAN and HSE06 on the channel's crystal in our DFT code (8 atoms): 46 s on 16 vCPUs (Intel Xeon).", "melt and quench of the insulator on the channel with PET-MAD, 10 runs (250 atoms): 623 to 1,320 s each on 16 vCPUs (AMD EPYC, Intel Xeon).", "r²SCAN relaxation of the stack in our DFT code, 10 runs (250 atoms): 153 to 406 s each on 16 vCPUs (AMD EPYC, Intel Xeon).", "melt, quench and vibrations of the glass with PET-MAD, on its energy's gradient, 6 runs (125 atoms): 2,497 to 2,616 s each on 4 vCPUs (Intel Xeon).", "r²SCAN relaxation of the glass in our DFT code, 6 runs (125 atoms): 159 to 371 s each on 16 vCPUs (Intel Xeon).", "levels of the glass in our DFT code, once with HSE06 and twice with dielectric-dependent PBE0, 6 runs (125 atoms): 276 to 1,041 s each on 16 vCPUs (Intel Xeon)."]}